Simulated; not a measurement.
{"formula": "Sr2EuRuO6", "space_group": "P2_1/c", "property": "lattice thermal conductivity", "of": {"temperature_K": 600}, "method": {"name": "the phonons' Boltzmann equation with three-phonon, four-phonon and isotope scattering but none by spins, and wave-like tunnelling between branches, on forces from r²SCAN", "program": "The DFT code, phono3py 4.13 and FourPhonon 1.3, with our own scripts for the force constants", "known_error": "In our test of r²SCAN near 300 K on 7 crystals with such strongly damped phonons, it was typically a factor of 1.4 from the measured value, and mostly too low. None of those was a metal or a magnet, or held hydrogen."}, "notes": ["The crystal is taken as perfectly ordered, and any mixing of its elements on one kind of site, as in a solid solution, would usually lower the conductivity, and greatly if their masses differ widely.", "The conductivity is a mean over directions, for the perfect lattice as it is at 0 K, whether or not that survives to this temperature.", "The force constants were fitted to the forces in 70 randomly displaced supercells, with Born charges found by perturbation theory with PBEsol+U, on the crystal as relaxed in that, with a U of 8.8 eV on Eu and 3.5 eV on Ru.", "The forces are those of the antiferromagnetic state that was calculated, at 0 K. Heat that the spins carry is left out, and so is their scattering of phonons. That scattering would lower the lattice's part, above all where the spins are disordered. In our test at 300 K, MnF₂, MnO and MnTe, and NiO and Fe₂O₃ with a U, came out at 0.7 to 1.4 times their measured conductivities, but Cr₂O₃ at 3.4 times.", "The strongest bonds set the cubic forces' share, which says little of a loosely held atom.", "The carriers' medians are weighted by the heat that each mode carries, and that of the free path needn't be the product of the other two. These medians follow whichever modes still carry the heat, so more scattering can raise them.", "Branches are counted from the lowest at each wavevector.", "The phonons' mesh has 315 wavevectors, and a listed mode's share of the heat is that of all its equivalent wavevectors together. The modes nearest Γ also stand for the longer waves that the mesh misses, so their shares, and those of the lowest frequencies, depend on the mesh.", "Tunnelling between branches is in the conductivity, and is left out of the shares of the heat and of the medians.", "An element's sites are numbered in the order in which the structure lists them.", "The heat capacity and the diffusivity too are the vibrations' alone.", "Wavevectors q are in the reciprocal axes of the conventional cell.", "The remaining notes are on the crystal's structure and ground state.", "r²SCAN puts Eu's filled 4f levels too high, which narrows the gap of a compound of divalent Eu or closes it, and its volume can be 5% too small. It also binds trivalent Eu too weakly, by about 0.6 eV for each Eu atom beyond its usual error, in our test against measurement.", "Beside the open 4f shell of trivalent Ce, Eu or Yb, the gap in r²SCAN usually opens at the 4f levels, and was 4 to 8 times too narrow in our tests on five oxides.", "r²SCAN can choose the wrong magnetic order, or give one to a crystal that really has none."], "caution": "Some of these results are doubtful; see the notes after them.", "values": {"conductivity_W_per_m_K": 1.7, "conductivity_by_axis_W_per_m_K": {"a": 1.6, "b": 1.7, "c": 1.8}, "principal_conductivities_W_per_m_K": [1.6, 1.7, 1.9], "isotopically_pure_conductivity_W_per_m_K": 1.7, "conductivity_in_100_nm_grains_W_per_m_K": 1.5, "conductivity_by_axis_within_one_100_nm_grain_W_per_m_K": {"a": 1.5, "b": 1.5, "c": 1.6}, "frequency_below_which_heat_is_carried_in_100_nm_grains_cm-1": {"50%": 63, "90%": 178}, "percent_of_heat_by_the_lowest_three_branches_in_100_nm_grains": 61, "lattice_thermal_diffusivity_mm2_per_s": 0.62, "isochoric_heat_capacity_MJ_per_m3_K": 2.81, "heat_carriers": {"median_free_path_nm": 11, "median_speed_km_per_s": 2.7, "median_lifetime_ps": 3.6, "percent_of_heat_capacity_that_carries_half_the_heat": 0.46}, "frequency_below_which_heat_is_carried_cm-1": {"50%": 56, "90%": 160}, "percent_of_heat_by_frequency_cm-1": {"0 to 50": 42, "50 to 100": 33, "100 to 150": 13, "150 to 200": 6, "200 to 250": 2, "250 to 300": 1, "over 300": 4}, "percent_of_heat_by_branch": {"1": 20, "2": 21, "3": 26, "4": 2, "5": 3, "6": 1, "7 to 60": 26}, "modes_that_carry_the_most_heat": [{"branch": 3, "at": "q = (1/9, 0, 0)", "equivalent_wavevectors": 2, "frequency_cm-1": 44, "speed_km_per_s": 5.4, "lifetime_ps": 10, "percent_of_heat": 4.0}, {"branch": 3, "at": "q = (0, 0, 1/5)", "equivalent_wavevectors": 2, "frequency_cm-1": 50, "speed_km_per_s": 6.0, "lifetime_ps": 8.2, "percent_of_heat": 4.0}, {"branch": 3, "at": "q = (1/9, 0, −1/5)", "equivalent_wavevectors": 2, "frequency_cm-1": 42, "speed_km_per_s": 5.6, "lifetime_ps": 9.3, "percent_of_heat": 3.8}, {"branch": 3, "at": "q = (1/9, 1/7, −1/5)", "equivalent_wavevectors": 4, "frequency_cm-1": 63, "speed_km_per_s": 5.3, "lifetime_ps": 4.9, "percent_of_heat": 3.4}, {"branch": 3, "at": "q = (0, 1/7, 0)", "equivalent_wavevectors": 2, "frequency_cm-1": 46, "speed_km_per_s": 5.3, "lifetime_ps": 6.8, "percent_of_heat": 3.1}, {"branch": 3, "at": "q = (0, 1/7, 1/5)", "equivalent_wavevectors": 4, "frequency_cm-1": 66, "speed_km_per_s": 5.4, "lifetime_ps": 4.0, "percent_of_heat": 2.9}, {"branch": 3, "at": "q = (1/9, 1/7, 0)", "equivalent_wavevectors": 4, "frequency_cm-1": 66, "speed_km_per_s": 5.4, "lifetime_ps": 3.5, "percent_of_heat": 2.5}, {"branch": 2, "at": "q = (0, 0, 1/5)", "equivalent_wavevectors": 2, "frequency_cm-1": 25, "speed_km_per_s": 2.9, "lifetime_ps": 17, "percent_of_heat": 2.0}], "heat_capacity_weighted_anharmonic_linewidth_percent_of_frequency": 6.2, "cubic_forces_at_classical_thermal_displacements_percent_of_harmonic": 22, "four_phonon_percent_of_heat_carrying_phonons_scattering": 13, "tunnelling_percent_of_conductivity": 30}, "structure": {"cell": {"a": 5.786, "b": 5.887, "c": 9.987, "beta": 124.62}, "sites": [["Sr", "4e", 0.2614, 0.0408, 0.7508], ["Eu", "2a", 0, 0, 0], ["Ru", "2d", 0.5, 0, 0.5], ["O", "4e", 0.191, 0.0223, 0.2695], ["O", "4e", 0.272, 0.6929, 0.0412], ["O", "4e", 0.3543, 0.2301, 0.0444]], "relaxed_in": "r²SCAN", "starting_structure": "a calculated one from the Open Quantum Materials Database"}, "ground_state": {"method": "r²SCAN", "program": "dft", "energy_above_hull_meV_per_atom": 0, "magnetic_order": "antiferromagnetic"}, "notes_on_the_results": {"notes": ["The direction of the lowest principal value lies 3° from a.", "The conductivity would be 11% higher without four-phonon scattering, and unchanged in the relaxation-time approximation.", "Our own correction for the longest sound waves, which phono3py's mesh samples poorly, gives 12% of the conductivity.", "The grains' walls are taken to scatter every phonon. The conductivity in grains includes 0.53 W/(m K) of tunnelling, which was calculated again with the walls' scattering added to the modes' widths. The values by axis within one grain include tunnelling.", "Tunnelling isn't calculated again for the mean values without four-phonon scattering and with one isotope of each element, but is held at 0.53 W/(m K).", "By the fitted force constants, the lowest optical mode at Γ is 81 cm⁻¹, with 45% of its kinetic energy on Sr, 35% on Eu and 11% on O; and the lowest mode of the waves that double the cell, at q = (1/2, 0, 0), is 51 cm⁻¹, with 45% of its kinetic energy on Sr, 29% on Eu and 26% on O (14% on O1). A mode can be low because its atoms are heavy, so these shares needn't show which atom is held most loosely.", "At 600 K its phonons are strongly damped. Heat then also shifts their frequencies, which is left out, and can change the value by a third or more.", "A separate calculation of its harmonic spectrum, by frozen waves, found no imaginary mode at its own wavevectors.", "The remaining notes are on the crystal's structure and ground state.", "Its Eu has a moment of about 6 μB, which marks it as trivalent, or nearly so. The real trivalent ion has no moment in its ground state, since its orbital moment, which is left out here, cancels its spin. r²SCAN also puts its one empty majority-spin 4f level at or just above the Fermi level, which closes any real gap or makes it far too narrow.", "The ground state leaves out spin–orbit coupling, which is strong on Ru, and can change or remove the moments, and with them the order and any gap."]}, "run_times": {"this_property": ["Drawing of randomly displaced supercells: 2 s on 4 vCPUs (AMD EPYC).", "r²SCAN single point, 74 runs (spin-polarised): from 80 s (60 atoms, 3×3×3 k-mesh) to 9.8 min (80 atoms, 18 k-points) on 16 vCPUs, summing to 4.4 h.", "PBEsol+U single point, 4 runs (20 atoms, spin-polarised): from 9 s (24 k-points, light settings) to 47 s (36 k-points) on 4 vCPUs (AMD EPYC), summing to 1.7 min.", "PBEsol+U single point (20 atoms, 150 k-points, spin-polarised): 33 s on 16 vCPUs (AMD EPYC).", "PBEsol+U search for the lowest filling of the orbitals, 2 runs (20 atoms, 8 k-points, spin-polarised, light settings): 9 s to 3.1 min each on 4 vCPUs (AMD EPYC).", "PBEsol+U relaxation (20 atoms, 36 k-points, spin-polarised, 5 steps): 81 s on 16 vCPUs (Intel Xeon).", "PBEsol+U single point with band energies, 2 runs (20 atoms, 150 k-points, spin-polarised): 23 s (bands at 29 k-points) and 37 s (bands at 147 k-points) on 16 vCPUs (AMD EPYC).", "PBEsol+U DFPT permittivity and Born charges with their ground state (20 atoms, 90 k-points, further k-points of its own for the field's response, spin-polarised): 5.9 min on 16 vCPUs (AMD EPYC).", "phono3py and FourPhonon, phonon Boltzmann transport with three-phonon scattering and randomly sampled four-phonon processes, after a fit of force constants to given forces (20 atoms, 315 three-phonon q-points): 6.4 min on 16 vCPUs (AMD EPYC).", "Together these used 75 vCPU-hours."]}}